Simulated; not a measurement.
{"formula": "Ba2CaRuO6", "space_group": "Fm-3m", "property": "magnetic ordering temperature, exchange couplings and magnons", "method": {"name": "r²SCAN linear response, with a classical Monte Carlo", "program": "The DFT code and UppASD 6.0.2"}, "notes": ["These values belong to the calculated collinear order, which may well not be the real one, and another order would have others.", "The spins are turned slightly, with all the electrons free to relax, and the energy is mapped on E = −Σ J e·e over pairs of unit vectors, so a positive J favours parallel spins.", "The Curie–Weiss temperature is much rougher than an ordering temperature, and can have the wrong sign where couplings compete.", "A coupling's neighbours are the number of such pairs that an atom of its first site has, on average.", "The remaining notes are on the crystal's structure and ground state.", "Without a U, r²SCAN can turn an insulating oxide or halide with moments into a metal.", "r²SCAN can give a metal moments that are too large, or that the real one lacks, and can choose the wrong order."], "caution": "Some of these results are doubtful; see the notes after them.", "values": {"curie_temperature_K": 85, "mean_field_temperature_K": 142, "curie_weiss_temperature_K": 142, "model_keeps_the_order": true, "magnon_bandwidth_meV": 70, "mean_spins_with_what_they_induce_μB": {"Ru": 2.0}, "chief_couplings": [{"pair": "Ru–Ru", "distance_Å": 5.9, "neighbours": 12, "J_meV": 4.75}, {"pair": "Ru–Ru", "distance_Å": 8.34, "neighbours": 6, "J_meV": -2.36}, {"pair": "Ru–Ru", "distance_Å": 10.22, "neighbours": 24, "J_meV": -0.27}]}, "structure": {"cell": {"a": 8.343}, "sites": [["Ba", "8c", 0.25, 0.25, 0.25], ["Ca", "4a", 0, 0, 0], ["Ru", "4b", 0.5, 0.5, 0.5], ["O", "24e", 0.2707, 0, 0]], "relaxed_in": "r²SCAN", "starting_structure": "a calculated one from the Open Quantum Materials Database"}, "ground_state": {"method": "r²SCAN", "program": "dft", "energy_above_hull_meV_per_atom": 0, "magnetic_order": "ferromagnetic"}, "notes_on_the_results": {"notes": ["An oxide or a halide without a gap is often a false metal, whose couplings can be far from the real crystal's.", "In this calculation it is a metal.", "All of one atom's couplings add up to: Ru +36.7 meV. The model fades them out between 12 and 24 Å, and each sum is of the faded ones, though the chief couplings are given whole.", "In the model this order is stable against every small turn, so no spiral, canting or other order lies lower.", "Couplings that oppose this order cancel 38% of those that favour it. The Monte Carlo's figure is sensitive to errors in that share.", "The magnons are from linear spin-wave theory without anisotropy, and the stiffness D of ħω = Dq² is 77 meV Å². That is an exchange stiffness A of 0.42 pJ/m. But the long waves depend too much on distant couplings for that to be given as a value. The higher magnons would be broadened by the electrons' spin flips.", "The response is on a k-mesh of 729 points, with a smearing of 0.1 eV.", "A metal's distant couplings converge slowly. In our test on 142 metals of up to 16 atoms, by the force theorem, a k-mesh 1.5 times as fine, with the couplings faded out by 36 Å, changed the mean-field temperature by a median 1%. It changed those stiffnesses and magnon speeds that we would give as values by a median 3%, and one in ten by over 14%, and it reversed the order's stability against small turns in 9 of the metals.", "The remaining notes are on the crystal's structure and ground state.", "The Ru ions lie on a symmetry axis and, by a rough count from the net moment, may have their d level partly filled. Uniform strains that split it led to no clearly lower state, but no run started from a Jahn–Teller distortion that alternates from ion to ion. So r²SCAN could have missed a gap that needs such a distortion, or an order of the orbitals or charges.", "The ground state leaves out spin–orbit coupling, which is strong on Ru, and can change or remove the moments, and with them the order and any gap."]}, "run_times": {"this_property": ["r²SCAN single point (10 atoms, 5×5×5 k-mesh, spin-polarised, light settings): 7 s on 4 vCPUs (AMD EPYC).", "r²SCAN single point with exchange couplings (10 atoms, 9×9×9 k-mesh, spin-polarised): 6.0 min on 4 vCPUs (Intel Xeon).", "UppASD, classical Heisenberg Monte Carlo temperature scan with the model's ground state and spin waves (1 spin and 190 couplings per cell, supercells of some thousands of spins): 4.1 min on 2 vCPUs (AMD EPYC).", "Together these used 32 vCPU-minutes."]}}